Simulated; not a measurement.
{"material": "amorphous SiO₂/largely crystalline HfO₂ with an oxide layer of 75% Ta and 25% P", "family": "dipole layers between amorphous silica and largely crystalline hafnia", "design": {"dopant": "Ta", "codopant": "P", "share": 25}, "added_cations_1e14_per_cm2": {"P": 1.81, "Ta": 5.44}, "method": "Learned potentials made this structure. NEP89 quenched the two films, and PET-MAD relaxed them, and then, with every mass set to 25 u, melted the middle of the stack at 5000 K, held it at 3200 K for 4.5 ps, cooled it to 1400 K in 9 ps and then to 100 K, and relaxed it. r²SCAN at 500 eV (PAW, Γ point, dipole correction) then relaxed it for up to 12 steps, towards 0.12 eV/Å. Atoms tagged 0 stayed where the potentials put them, and those tagged 2 moved as one body. The undoped stacks' and crystalline oxides' values were calculated beforehand in the DFT code, with the same PAW files. A threshold shift is the vacuum step of a blank, which is the same stack with a layer of HfO₂, less this stack's. In trials with P alone, no chain of bonds joined the silica to the hafnia in 3 of 16 cells. The shift of such a cell is that of two separate faces with the oxide between them, and not of a bonded gate stack.", "check_against_measurements": "This method missed its check: for six elements, differences between mean shifts were 0.32 V off, where 0.25 was allowed and predicting no change gives 0.44. That supports a large change's direction, and not its size. The other quantities are unchecked.", "limits": "There is no silicon channel, gate metal or fixed charge, and the layer was put at the interface by hand. The potentials have no explicit long-range electrostatics. PET-MAD's energies favour large dipoles more than r²SCAN's do, so it probably exaggerates differences between layers. The slab's free faces can set its gap. The melt's height is fixed by an assumed volume for each oxide, which the added thickness mostly repeats.", "note": "This is one small glass. Its step scatters from glass to glass by 0.6 to 1.2 V, depending on the layer, so only the mean of many is a prediction. A state's shares are as the DFT code divides it among the atoms, and another division would give other shares.", "zero_of_the_shifts": "The blank only adds HfO₂ to HfO₂, which should shift nothing, yet its vacuum step lies 0.26 ± 0.05 V from that of the stack with no layer, for an unknown cause. So the zero of these shifts is unsure by about that much, and those from the blank were mostly more negative than the measured ones. This layer's mean shift is negative from the blank and positive from the stack with no layer, so the calculation doesn't show which way it moves a threshold.", "threshold_shift_of_all_cells_V": {"mean": -0.209, "standard_error": 0.077, "cells": 125, "mean_from_the_stack_with_no_layer": 0.042}, "r2SCAN": {"vacuum_step_hafnia_less_silica_eV": -1.269, "slab_gap_eV": 3.791, "highest_filled_state_shares": {"O": 0.95, "Si": 0.0, "Hf": 0.05, "Ta": 0.0, "P": 0.0}, "lowest_empty_state_shares": {"O": 0.35, "Si": 0.01, "Hf": 0.02, "Ta": 0.63, "P": 0.0}, "threshold_shift_V": -0.339, "largest_force_left_eV_per_angstrom": 0.307, "dopants": {"P": {"effective_coordination_number": 3.97, "oxygen_bond_angstrom": 1.532, "share_of_its_oxygens_on_Si": 0.12, "share_of_its_oxygens_on_Hf": 0.38}, "Ta": {"effective_coordination_number": 5.05, "oxygen_bond_angstrom": 1.937, "share_of_its_oxygens_on_Si": 0.25, "share_of_its_oxygens_on_Hf": 0.38}}, "Si_O_Si_bridges": 44, "oxygens_on_one_Si": 8, "O_O_bonds": 0}, "structure_from_the_learned_potentials": {"cell_angstrom": [10.5, 10.5, 30.0], "elements": "O O O Si O Si O Si O O O Si Si O Si O Si O O Si O O O Si Si O O O Si Si O Si O Si O Si O Si O Si O O Si O Si O O O O Si O O O O O O O O O O Si O Si O Si O O O O O Si O Hf Hf O Hf O O O O O O Hf O Hf Hf O Hf O Hf O O O O O Hf Hf Hf O O Hf O Hf O O O O Hf Hf O O O Hf O O O Hf O O Hf O O O Hf O O O O O O Hf O Hf O O O Hf O O Hf O O Hf O O Ta O O O Ta O Ta O P O O Ta O O O O O P O O O Ta O O Ta O O", "tags": "1110100110100011111010010000001110010101011001001011010100111100100011102221121221221211112211121112121211212121221211222122212121112122121212211111111111111111111111111111", "positions_angstrom": [[2.629, 5.788, 10.039], [3.531, 1.458, 11.715], [4.722, 0.245, 9.888], [3.048, 6.274, 8.555], [5.685, 5.841, 9.886], [3.704, 4.766, 6.09], [3.866, 1.414, 7.6], [3.58, 0.003, 10.984], [6.678, 10.04, 12.388], [5.513, 8.206, 5.475], [6.242, 4.907, 12.21], [8.765, 9.824, 6.408], [5.03, 0.634, 8.417], [2.208, 0.648, 5.651], [10.009, 9.056, 11.567], [4.197, 9.273, 11.824], [5.645, 7.269, 9.124], [6.17, 8.382, 10.199], [0.606, 1.318, 8.9], [8.962, 6.721, 6.599], [3.797, 6.321, 12.385], [8.94, 5.704, 7.879], [10.147, 10.12, 5.563], [2.59, 5.518, 11.634], [7.987, 1.631, 8.394], [7.657, 6.452, 5.628], [0.04, 3.918, 9.036], [5.44, 9.821, 7.526], [5.764, 9.775, 5.919], [8.961, 4.293, 8.675], [10.08, 9.628, 15.197], [6.601, 0.168, 13.934], [10.383, 9.303, 9.984], [3.611, 1.467, 6.0], [2.461, 5.691, 5.487], [5.32, 6.114, 12.902], [8.666, 0.412, 7.598], [9.306, 1.53, 11.32], [1.766, 6.825, 7.734], [0.946, 10.256, 9.196], [6.324, 6.992, 7.673], [7.798, 4.323, 9.923], [3.605, 2.91, 10.971], [6.371, 1.542, 8.467], [6.106, 6.777, 6.067], [8.531, 1.486, 9.913], [8.414, 3.063, 7.745], [5.112, 5.533, 5.664], [2.229, 10.163, 10.188], [1.471, 6.856, 6.125], [2.809, 5.658, 16.049], [1.068, 5.783, 12.101], [4.819, 0.511, 5.323], [3.032, 3.996, 12.011], [8.879, 8.308, 7.004], [5.13, 3.338, 10.466], [3.632, 4.993, 7.71], [3.628, 3.132, 5.677], [0.626, 8.499, 12.616], [0.259, 2.284, 11.184], [5.786, 8.835, 11.752], [6.029, 7.535, 12.701], [1.202, 9.896, 6.07], [1.726, 8.403, 5.59], [6.289, 4.525, 10.577], [1.096, 9.805, 7.674], [4.09, 7.516, 8.754], [7.354, 10.024, 5.591], [8.501, 2.572, 12.237], [2.48, 2.918, 9.772], [0.874, 2.676, 9.728], [10.402, 6.494, 5.857], [4.046, 9.474, 24.243], [9.303, 9.469, 24.255], [5.193, 0.721, 24.677], [5.504, 0.623, 18.735], [1.568, 4.282, 20.967], [0.267, 2.469, 22.858], [1.499, 9.526, 18.539], [5.518, 5.973, 22.858], [5.189, 4.224, 24.672], [4.11, 4.122, 20.61], [4.042, 5.97, 24.242], [8.049, 2.469, 22.672], [4.218, 9.777, 16.031], [1.384, 0.721, 23.14], [6.754, 4.268, 20.974], [0.696, 7.691, 19.103], [1.238, 2.417, 19.106], [8.161, 5.81, 20.556], [0.27, 9.471, 22.86], [8.044, 5.973, 22.671], [9.987, 9.086, 20.121], [9.282, 4.022, 20.626], [4.049, 1.071, 19.907], [1.379, 7.72, 23.136], [5.473, 4.438, 19.112], [2.828, 2.468, 20.495], [10.464, 0.779, 17.395], [2.753, 0.726, 24.615], [0.491, 0.456, 19.529], [10.446, 7.715, 24.67], [2.973, 5.931, 20.554], [5.188, 7.721, 24.673], [7.096, 1.693, 14.085], [6.838, 0.752, 21.052], [8.007, 0.721, 24.633], [6.13, 7.719, 18.601], [4.043, 2.47, 24.245], [4.852, 0.939, 16.98], [2.792, 5.968, 22.653], [9.052, 7.191, 14.646], [1.38, 4.219, 23.137], [2.798, 9.482, 22.655], [1.535, 7.688, 16.806], [5.524, 9.474, 22.863], [7.877, 2.502, 20.493], [9.78, 6.243, 19.442], [2.749, 4.222, 24.611], [9.301, 2.467, 24.254], [0.264, 5.968, 22.854], [4.747, 8.981, 17.88], [8.004, 7.722, 24.628], [6.634, 4.222, 23.154], [10.446, 4.218, 24.672], [6.447, 2.532, 18.994], [2.796, 2.469, 22.654], [1.571, 0.861, 21.083], [2.75, 7.723, 24.605], [6.965, 9.608, 18.96], [8.133, 9.646, 20.589], [9.087, 7.672, 11.791], [9.298, 5.967, 24.254], [1.835, 2.368, 16.012], [8.003, 4.22, 24.628], [8.053, 9.479, 22.672], [0.317, 4.378, 19.285], [10.45, 0.718, 24.675], [3.445, 7.901, 15.229], [6.638, 0.722, 23.157], [7.213, 7.728, 20.773], [5.523, 2.471, 22.864], [6.633, 7.722, 23.155], [9.157, 4.958, 13.393], [9.508, 2.759, 15.17], [8.241, 3.369, 13.904], [5.086, 10.366, 14.397], [3.668, 3.521, 18.208], [0.923, 4.287, 17.195], [0.758, 9.633, 16.586], [5.497, 5.104, 16.982], [10.469, 2.616, 16.777], [9.361, 3.238, 18.121], [2.268, 7.028, 15.592], [7.113, 7.675, 16.878], [1.68, 7.538, 20.895], [8.519, 8.448, 15.867], [4.388, 3.623, 15.354], [6.913, 4.11, 15.158], [1.215, 6.767, 14.522], [1.779, 5.892, 18.951], [4.626, 6.433, 19.467], [5.538, 4.655, 15.541], [2.326, 10.264, 15.857], [9.136, 0.99, 20.059], [7.04, 5.777, 18.928], [2.836, 3.807, 16.603], [5.295, 5.804, 14.522], [7.469, 9.736, 14.985], [10.234, 6.752, 13.104], [9.728, 8.471, 17.431], [9.454, 0.049, 11.984]]}, "structure_after_r2SCAN": {"cell_angstrom": [10.5, 10.5, 30.0], "elements": "O O O Si O Si O Si O O O Si Si O Si O Si O O Si O O O Si Si O O O Si Si O Si O Si O Si O Si O Si O O Si O Si O O O O Si O O O O O O O O O O Si O Si O Si O O O O O Si O Hf Hf O Hf O O O O O O Hf O Hf Hf O Hf O Hf O O O O O Hf Hf Hf O O Hf O Hf O O O O Hf Hf O O O Hf O O O Hf O O Hf O O O Hf O O O O O O Hf O Hf O O O Hf O O Hf O O Hf O O Ta O O O Ta O Ta O P O O Ta O O O O O P O O O Ta O O Ta O O", "tags": "1110100110100011111010010000001110010101011001001011010100111100100011102221121221221211112211121112121211212121221211222122212121112122121212211111111111111111111111111111", "positions_angstrom": [[2.622, 5.821, 10.04], [3.51, 1.548, 11.714], [4.699, 0.33, 9.897], [3.048, 6.274, 8.555], [5.725, 5.961, 9.965], [3.704, 4.766, 6.09], [3.866, 1.414, 7.6], [3.541, 0.096, 10.981], [6.609, 10.287, 12.15], [5.513, 8.206, 5.475], [6.357, 5.013, 12.245], [8.765, 9.824, 6.408], [5.03, 0.634, 8.417], [2.208, 0.648, 5.651], [9.971, 9.324, 11.553], [4.172, 9.338, 11.77], [5.65, 7.332, 9.1], [6.165, 8.536, 10.059], [0.718, 1.431, 8.714], [8.962, 6.721, 6.599], [3.883, 6.379, 12.315], [8.94, 5.704, 7.879], [10.147, 10.12, 5.563], [2.594, 5.627, 11.644], [7.987, 1.631, 8.394], [7.657, 6.452, 5.628], [0.04, 3.918, 9.036], [5.44, 9.821, 7.526], [5.764, 9.775, 5.919], [8.961, 4.293, 8.675], [10.049, 10.24, 14.971], [6.559, 0.562, 13.619], [10.307, 9.587, 9.971], [3.611, 1.467, 6.0], [2.461, 5.691, 5.487], [5.41, 6.321, 12.819], [8.666, 0.412, 7.598], [9.376, 1.709, 11.306], [1.766, 6.825, 7.734], [0.951, 10.383, 9.147], [6.324, 6.992, 7.673], [7.785, 4.37, 9.905], [3.592, 3.011, 10.997], [6.371, 1.542, 8.467], [6.106, 6.777, 6.067], [8.555, 1.607, 9.92], [8.414, 3.063, 7.745], [5.112, 5.533, 5.664], [2.213, 10.259, 10.154], [1.471, 6.856, 6.125], [2.916, 6.504, 16.157], [1.116, 6.022, 12.144], [4.819, 0.511, 5.323], [2.953, 4.082, 12.018], [8.879, 8.308, 7.004], [5.132, 3.456, 10.544], [3.632, 4.993, 7.71], [3.628, 3.132, 5.677], [0.636, 8.791, 12.554], [0.413, 2.201, 11.08], [5.78, 9.012, 11.598], [6.118, 7.713, 12.509], [1.202, 9.896, 6.07], [1.726, 8.403, 5.59], [6.311, 4.608, 10.584], [1.096, 9.805, 7.674], [4.09, 7.516, 8.754], [7.354, 10.024, 5.591], [8.826, 2.959, 12.148], [2.551, 3.009, 9.731], [0.959, 2.717, 9.645], [10.402, 6.494, 5.857], [3.874, 10.351, 24.043], [9.13, 10.346, 24.056], [5.02, 1.598, 24.477], [5.433, 1.595, 18.646], [1.389, 5.142, 20.756], [0.094, 3.346, 22.659], [1.369, 10.352, 18.357], [5.346, 6.85, 22.658], [5.016, 5.101, 24.473], [3.937, 4.972, 20.489], [3.87, 6.848, 24.043], [7.876, 3.346, 22.472], [4.116, 10.468, 15.804], [1.212, 1.598, 22.941], [6.606, 5.125, 20.797], [0.541, 8.532, 18.912], [1.048, 3.258, 18.887], [8.01, 6.683, 20.372], [0.097, 10.348, 22.66], [7.872, 6.85, 22.472], [9.792, 9.939, 19.904], [9.139, 4.893, 20.442], [3.899, 1.943, 19.734], [1.206, 8.597, 22.937], [5.321, 5.286, 19.006], [2.646, 3.333, 20.279], [10.318, 1.556, 17.178], [2.58, 1.603, 24.416], [0.319, 1.283, 19.32], [10.274, 8.593, 24.471], [2.795, 6.771, 20.367], [5.016, 8.599, 24.474], [7.013, 2.107, 13.593], [6.667, 1.626, 20.836], [7.834, 1.599, 24.434], [5.97, 8.506, 18.363], [3.871, 3.348, 24.045], [4.796, 1.556, 16.854], [2.619, 6.845, 22.454], [9.133, 7.64, 14.624], [1.208, 5.096, 22.938], [2.625, 10.359, 22.456], [1.457, 8.502, 16.57], [5.352, 10.351, 22.664], [7.781, 3.374, 20.319], [9.616, 7.095, 19.249], [2.577, 5.1, 24.412], [9.128, 3.344, 24.055], [0.091, 6.845, 22.655], [4.53, 9.358, 17.42], [7.831, 8.599, 24.429], [6.462, 5.099, 22.954], [10.273, 5.095, 24.473], [6.347, 3.41, 18.821], [2.624, 3.346, 22.455], [1.38, 1.733, 20.875], [2.577, 8.6, 24.406], [6.664, 10.426, 18.798], [7.937, 10.491, 20.388], [9.076, 7.946, 11.762], [9.126, 6.844, 24.054], [1.66, 3.177, 15.892], [7.83, 5.098, 24.428], [7.88, 10.356, 22.473], [0.144, 5.237, 19.063], [10.278, 1.595, 24.476], [3.289, 8.624, 14.889], [6.466, 1.6, 22.958], [7.066, 8.579, 20.618], [5.35, 3.348, 22.665], [6.461, 8.599, 22.955], [9.023, 5.426, 13.246], [9.302, 3.344, 15.015], [8.086, 3.813, 13.635], [5.061, 10.888, 14.165], [3.47, 4.288, 18.14], [0.74, 5.138, 16.971], [0.689, 10.436, 16.379], [5.521, 5.546, 16.877], [10.303, 3.407, 16.594], [9.196, 4.059, 17.943], [2.233, 7.719, 15.461], [7.121, 8.398, 16.742], [1.51, 8.391, 20.709], [8.538, 9.024, 15.668], [4.176, 4.235, 15.269], [6.729, 4.284, 15.054], [1.225, 7.106, 14.493], [1.615, 6.741, 18.754], [4.474, 7.226, 19.301], [5.484, 5.043, 15.46], [2.243, 11.072, 15.646], [8.955, 1.827, 19.834], [6.886, 6.607, 18.765], [2.668, 4.612, 16.522], [5.419, 6.23, 14.453], [7.475, 10.214, 14.674], [10.249, 7.059, 13.077], [9.668, 9.243, 17.259], [9.374, 0.27, 12.045]]}, "run_times": ["melt and quench of 2 cells with the learned potential PET-MAD, 64 runs (172 atoms): 3,131 to 8,071 s each on 4 vCPUs (AMD EPYC).", "r²SCAN relaxation, 128 runs (172 atoms): 114 to 1,486 s each on 16 vCPUs (AMD EPYC, Intel Xeon).", "HSE06 single point, 4 runs (172 atoms): 612 to 1,026 s each on 16 vCPUs (AMD EPYC, Intel Xeon)."]}